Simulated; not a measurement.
{"formula": "CsKB2Br8", "space_group": "P-3", "property": "spin–orbit splittings at the band edges", "method": {"name": "r²SCAN with spin–orbit coupling", "program": "dft", "known_error": "In our tests on 11 semiconductors with no atom heavier than tellurium, r²SCAN's split-off energies were typically 5% under the measured ones (in Carrier and Wei, arXiv:cond-mat/0403409), while its gaps are usually too narrow, and its spin splittings have had only one test against measurement (Sakano et al., arXiv:1205.3005)."}, "notes": ["The bands, and so the gap, were made self-consistent with spin–orbit coupling, with no atom moved.", "The crystal has an inversion, which with time reversal keeps every level twofold, so no band's spins are split.", "Coordinates of k are in the reciprocal axes of the conventional cell.", "The remaining notes are on the crystal's structure and ground state.", "The gap of a halide in r²SCAN+rVV10 is typically 25 to 35% too narrow, by our tests."], "values": {"r²SCAN_gap_without_the_coupling_eV": 5.38, "r²SCAN_gap_with_the_coupling_eV": 5.26, "valence_top_at": "Γ", "conduction_bottom_at": "near k = (0.59, −0.26, 0.35)", "valence_spin_splitting_meV": 0, "valence_spin_splitting_coefficient_α_eV_Å": 0, "conduction_spin_splitting_meV": 0, "conduction_spin_splitting_coefficient_α_eV_Å": 0}, "structure": {"cell": {"a": 6.569, "c": 10.022}, "sites": [["Cs", "1a", 0, 0, 0], ["K", "1b", 0, 0, 0.5], ["B", "2d", "1/3", "2/3", 0.2299], ["Br", "2d", "1/3", "2/3", 0.0289], ["Br", "6g", 0.0213, 0.4, 0.296]], "relaxed_in": "r²SCAN+rVV10", "starting_structure": "a calculated one from the Alexandria database"}, "ground_state": {"method": "r²SCAN+rVV10", "program": "dft", "energy_above_hull_meV_per_atom": 9, "magnetic_order": "none"}, "notes_on_the_results": {"notes": ["Without the coupling, neither edge is a threefold level that lies clear of the other bands, so no split-off energy is given."]}, "run_times": {"this_property": ["r²SCAN single point, 2 runs (12 atoms): 4 s (24 k-points) and 8 s (150 k-points) on 4 vCPUs (Intel Xeon).", "r²SCAN single point with band energies, 2 runs (12 atoms, 24 k-points): 4 s (bands at 51 k-points) and 4 s (bands at 47 k-points) on 16 vCPUs (AMD EPYC).", "r²SCAN single point with band energies (12 atoms, 24 k-points, bands at 21 k-points): 8 s on 4 vCPUs (Intel Xeon).", "r²SCAN+SOC single point with band energies (12 atoms, 24 k-points, with a search for the band edges over many further k-points): 16 s on 16 vCPUs (Intel Xeon).", "Together these used 7.7 vCPU-minutes."]}}